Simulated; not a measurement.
{"material": "amorphous Al₀.₉Ca₀.₁O₁.₄₅ on GaN", "family": "amorphous insulators on GaN and silicon carbide", "design": {"channel": "GaN", "host": "Al", "guest": "Ca", "share": 0.1, "nitrogen": 0}, "what": "one periodic stack of amorphous Al₀.₉Ca₀.₁O₁.₄₅ and GaN(0001), with two interfaces", "formula": "Al46Ca5Ga120H18N120O83", "method": "Quenched from the melt with the learned potential PET-MAD, and partly relaxed in r²SCAN with the channel's inner planes held. The barriers use this stack's line-up, HSE06 edges for the channel, and dielectric-dependent PBE0 edges for the vibrating glass. The channel is two mirrored halves, whose backs are capped with hydrogen and face each other across a gap.", "check_against_measurements": {"summary": "Barriers for holes were compared with 18 photoemission values from three groups, mostly of simple oxides on GaN. A change of insulator within one group's values was 0.63 eV off, against 1.03 eV for predicting no change, but among the metal oxides alone it was hardly better than predicting no change. Barriers for electrons failed the same check (1.6 eV off, no better than no change), and oxynitrides, the interface's own dipole and the other properties are unchecked.", "properties": {"barrier for holes": {"bar": "missed, with an error in a change of 0.63 eV, where 0.5 was allowed and predicting no change gives 1.03", "least_change_taken_as_resolved": "0.65 eV"}}, "failed": {"barrier for electrons": "an error in a change of 1.63 eV, against a bar of 0.50 and 1.60 for predicting no change"}}, "known_limit": "Against 12 measured cases on GaN and SiC, ten of this method's conduction edges were within about 0.8 eV, as often high as low. MgO's was about 3 eV too low, and that of an oxide of Al and Ti 1.5 eV too high. So a change in the barrier for electrons between insulators was no better than predicting none.", "caveats": ["By our own rule, a cell is partly crystallised if its cations' strongest Bragg peak is over half a perfect crystal's. Glassy ones have 0.15 to 0.4 of it, and some lie between.", "The hybrid's gaps of these glasses can miss those of real films by about 2 eV either way. Silica's is 9.9 eV against a measured 8.9 (Afanas'ev and Stesmans, 2000), and MgO's barriers on GaN are 2.3 eV for holes and 0.1 for electrons, against a measured 1.2 and 2.8 (Supardan and colleagues, 2019)."], "against_photoemission": "This very pair wasn't compared. In the check's Al₂O₃ on GaN, the insulator's conduction edge over the channel's valence edge is 0.13 eV above the median of 3 series of measurements (whose values span 0.8 eV), and the barrier for holes is within 0.1 eV of the median of 2 series of measurements (whose values span 0.8 eV). This design may miss by another amount.", "quench_ps": 13.8, "partly_crystallised": false, "strongest_bragg_peak_of_the_cations": 0.175, "barriers_ev": {"electrons": 3.573, "holes": 0.352}, "r2scan_gap_at_one_k_point_ev": 1.264, "largest_force_left_ev_angstrom": 0.075, "structure_from_learned_potential": {"lattice_angstrom": [[9.567, 5.524, 0.0], [-9.567, 5.524, 0.0], [0.0, 0.0, 46.627]], "sites_fractional": [["Ga", 0.004, 0.5033, 0.6011], ["Ga", 0.1682, 0.8304, 0.6029], ["Ga", 0.0061, 0.0003, 0.6007], ["Ga", 0.1646, 0.3317, 0.6008], ["Ga", 0.3392, 0.6746, 0.601], ["Ga", 0.3346, 0.1716, 0.6012], ["Ga", 0.5067, 0.5047, 0.6023], ["Ga", 0.6682, 0.8345, 0.6021], ["Ga", 0.5084, 0.0043, 0.6003], ["Ga", 0.6657, 0.3341, 0.5997], ["Ga", 0.8361, 0.6713, 0.6013], ["Ga", 0.8395, 0.1767, 0.6021], ["N", 0.1709, 0.6692, 0.5873], ["N", 0.3359, 0.0018, 0.5904], ["N", 0.1687, 0.1681, 0.5868], ["N", 0.3365, 0.5025, 0.5905], ["N", 0.5059, 0.8369, 0.5869], ["N", 0.5002, 0.3373, 0.5872], ["N", 0.6695, 0.67, 0.5877], ["N", 0.837, 0.0039, 0.5905], ["N", 0.6715, 0.171, 0.5866], ["N", 0.835, 0.5031, 0.5891], ["N", 0.0041, 0.8331, 0.5874], ["N", 0.0036, 0.338, 0.5867], ["Ga", 0.1671, 0.6672, 0.5458], ["Ga", 0.3332, 0.9998, 0.5467], ["Ga", 0.1669, 0.1669, 0.5454], ["Ga", 0.3339, 0.5003, 0.5466], ["Ga", 0.5009, 0.8336, 0.5455], ["Ga", 0.4998, 0.3339, 0.5456], ["Ga", 0.6669, 0.667, 0.5459], ["Ga", 0.8336, 0.0007, 0.5467], ["Ga", 0.6676, 0.1671, 0.5454], ["Ga", 0.8339, 0.5006, 0.5462], ["Ga", 0.0008, 0.8331, 0.5458], ["Ga", 0.0002, 0.3338, 0.5455], ["N", 0.0, 0.5, 0.5323], ["N", 0.1667, 0.8333, 0.5323], ["N", 0.0, 0.0, 0.5323], ["N", 0.1667, 0.3333, 0.5323], ["N", 0.3333, 0.6667, 0.5323], ["N", 0.3333, 0.1667, 0.5323], ["N", 0.5, 0.5, 0.5323], ["N", 0.6667, 0.8333, 0.5323], ["N", 0.5, 0.0, 0.5323], ["N", 0.6667, 0.3333, 0.5323], ["N", 0.8333, 0.6667, 0.5323], ["N", 0.8333, 0.1667, 0.5323], ["Ga", 0.0, 0.5, 0.4903], ["Ga", 0.1667, 0.8333, 0.4903], ["Ga", 0.0, 0.0, 0.4903], ["Ga", 0.1667, 0.3333, 0.4903], ["Ga", 0.3333, 0.6667, 0.4903], ["Ga", 0.3333, 0.1667, 0.4903], ["Ga", 0.5, 0.5, 0.4903], ["Ga", 0.6667, 0.8333, 0.4903], ["Ga", 0.5, 0.0, 0.4903], ["Ga", 0.6667, 0.3333, 0.4903], ["Ga", 0.8333, 0.6667, 0.4903], ["Ga", 0.8333, 0.1667, 0.4903], ["N", 0.1667, 0.6667, 0.4766], ["N", 0.3333, 1.0, 0.4766], ["N", 0.1667, 0.1667, 0.4766], ["N", 0.3333, 0.5, 0.4766], ["N", 0.5, 0.8333, 0.4766], ["N", 0.5, 0.3333, 0.4766], ["N", 0.6667, 0.6667, 0.4766], ["N", 0.8333, 1.0, 0.4766], ["N", 0.6667, 0.1667, 0.4766], ["N", 0.8333, 0.5, 0.4766], ["N", 0.0, 0.8333, 0.4766], ["N", 1.0, 0.3333, 0.4766], ["Ga", 0.1667, 0.6667, 0.4346], ["Ga", 0.3333, 1.0, 0.4346], ["Ga", 0.1667, 0.1667, 0.4346], ["Ga", 0.3333, 0.5, 0.4346], ["Ga", 0.5, 0.8333, 0.4346], ["Ga", 0.5, 0.3333, 0.4346], ["Ga", 0.6667, 0.6667, 0.4346], ["Ga", 0.8333, 1.0, 0.4346], ["Ga", 0.6667, 0.1667, 0.4346], ["Ga", 0.8333, 0.5, 0.4346], ["Ga", 0.0, 0.8333, 0.4346], ["Ga", 1.0, 0.3333, 0.4346], ["N", 0.0, 0.5, 0.4209], ["N", 0.1667, 0.8333, 0.4209], ["N", 0.0, 0.0, 0.4209], ["N", 0.1667, 0.3333, 0.4209], ["N", 0.3333, 0.6667, 0.4209], ["N", 0.3333, 0.1667, 0.4209], ["N", 0.5, 0.5, 0.4209], ["N", 0.6667, 0.8333, 0.4209], ["N", 0.5, 0.0, 0.4209], ["N", 0.6667, 0.3333, 0.4209], ["N", 0.8333, 0.6667, 0.4209], ["N", 0.8333, 0.1667, 0.4209], ["Ga", 0.0, 0.5, 0.3789], ["Ga", 0.1667, 0.8333, 0.3789], ["Ga", 0.0, 0.0, 0.3789], ["Ga", 0.1667, 0.3333, 0.3789], ["Ga", 0.3333, 0.6667, 0.3789], ["Ga", 0.3333, 0.1667, 0.3789], ["Ga", 0.5, 0.5, 0.3789], ["Ga", 0.6667, 0.8333, 0.3789], ["Ga", 0.5, 0.0, 0.3789], ["Ga", 0.6667, 0.3333, 0.3789], ["Ga", 0.8333, 0.6667, 0.3789], ["Ga", 0.8333, 0.1667, 0.3789], ["N", 0.1667, 0.6667, 0.3652], ["N", 0.3333, 1.0, 0.3652], ["N", 0.1667, 0.1667, 0.3652], ["N", 0.3333, 0.5, 0.3652], ["N", 0.5, 0.8333, 0.3652], ["N", 0.5, 0.3333, 0.3652], ["N", 0.6667, 0.6667, 0.3652], ["N", 0.8333, 1.0, 0.3652], ["N", 0.6667, 0.1667, 0.3652], ["N", 0.8333, 0.5, 0.3652], ["N", 0.0, 0.8333, 0.3652], ["N", 1.0, 0.3333, 0.3652], ["H", 0.3333, 1.0, 0.3433], ["H", 0.1667, 0.1667, 0.3433], ["H", 0.3333, 0.5, 0.3433], ["H", 0.5, 0.8333, 0.3433], ["H", 0.6667, 0.6667, 0.3433], ["H", 0.6667, 0.1667, 0.3433], ["H", 0.8333, 0.5, 0.3433], ["H", 0.0, 0.8333, 0.3433], ["H", 1.0, 0.3333, 0.3433], ["Ga", 0.0018, 0.5003, 0.0009], ["Ga", 0.172, 0.8303, 0.9996], ["Ga", 0.9999, 0.9978, 0.9989], ["Ga", 0.1699, 0.3267, 0.0009], ["Ga", 0.3326, 0.661, 0.002], ["Ga", 0.3321, 0.1613, 0.9983], ["Ga", 0.4991, 0.4982, 0.0036], ["Ga", 0.671, 0.8341, 0.9983], ["Ga", 0.5052, 0.0006, 0.9999], ["Ga", 0.6645, 0.3361, 0.9999], ["Ga", 0.8324, 0.666, 0.0001], ["Ga", 0.8339, 0.1696, 0.9997], ["N", 0.1678, 0.6651, 0.0147], ["N", 0.3369, 0.9983, 0.013], ["N", 0.1657, 0.1588, 0.0136], ["N", 0.3307, 0.4951, 0.0155], ["N", 0.5024, 0.8311, 0.0124], ["N", 0.4924, 0.3268, 0.0145], ["N", 0.6678, 0.6688, 0.0145], ["N", 0.8357, 0.002, 0.0131], ["N", 0.6674, 0.1694, 0.0137], ["N", 0.8358, 0.5016, 0.0139], ["N", 0.0034, 0.832, 0.012], ["N", 0.0037, 0.3321, 0.0129], ["Ga", 0.1666, 0.6667, 0.0562], ["Ga", 0.334, 0.0002, 0.0553], ["Ga", 0.1669, 0.1652, 0.0556], ["Ga", 0.3327, 0.4991, 0.0567], ["Ga", 0.5011, 0.8334, 0.0553], ["Ga", 0.4985, 0.3314, 0.056], ["Ga", 0.6674, 0.6679, 0.0561], ["Ga", 0.8339, 0.0003, 0.0553], ["Ga", 0.6668, 0.1673, 0.0556], ["Ga", 0.8335, 0.5003, 0.0557], ["Ga", 0.0007, 0.8333, 0.0551], ["Ga", 0.0005, 0.333, 0.0555], ["N", 0.0, 0.5, 0.0694], ["N", 0.1667, 0.8333, 0.0694], ["N", 0.0, 0.0, 0.0694], ["N", 0.1667, 0.3333, 0.0694], ["N", 0.3333, 0.6667, 0.0694], ["N", 0.3333, 0.1667, 0.0694], ["N", 0.5, 0.5, 0.0694], ["N", 0.6667, 0.8333, 0.0694], ["N", 0.5, 0.0, 0.0694], ["N", 0.6667, 0.3333, 0.0694], ["N", 0.8333, 0.6667, 0.0694], ["N", 0.8333, 0.1667, 0.0694], ["Ga", 0.0, 0.5, 0.1114], ["Ga", 0.1667, 0.8333, 0.1114], ["Ga", 0.0, 0.0, 0.1114], ["Ga", 0.1667, 0.3333, 0.1114], ["Ga", 0.3333, 0.6667, 0.1114], ["Ga", 0.3333, 0.1667, 0.1114], ["Ga", 0.5, 0.5, 0.1114], ["Ga", 0.6667, 0.8333, 0.1114], ["Ga", 0.5, 0.0, 0.1114], ["Ga", 0.6667, 0.3333, 0.1114], ["Ga", 0.8333, 0.6667, 0.1114], ["Ga", 0.8333, 0.1667, 0.1114], ["N", 0.1667, 0.6667, 0.1251], ["N", 0.3333, 1.0, 0.1251], ["N", 0.1667, 0.1667, 0.1251], ["N", 0.3333, 0.5, 0.1251], ["N", 0.5, 0.8333, 0.1251], ["N", 0.5, 0.3333, 0.1251], ["N", 0.6667, 0.6667, 0.1251], ["N", 0.8333, 1.0, 0.1251], ["N", 0.6667, 0.1667, 0.1251], ["N", 0.8333, 0.5, 0.1251], ["N", 0.0, 0.8333, 0.1251], ["N", 1.0, 0.3333, 0.1251], ["Ga", 0.1667, 0.6667, 0.1671], ["Ga", 0.3333, 1.0, 0.1671], ["Ga", 0.1667, 0.1667, 0.1671], ["Ga", 0.3333, 0.5, 0.1671], ["Ga", 0.5, 0.8333, 0.1671], ["Ga", 0.5, 0.3333, 0.1671], ["Ga", 0.6667, 0.6667, 0.1671], ["Ga", 0.8333, 1.0, 0.1671], ["Ga", 0.6667, 0.1667, 0.1671], ["Ga", 0.8333, 0.5, 0.1671], ["Ga", 0.0, 0.8333, 0.1671], ["Ga", 1.0, 0.3333, 0.1671], ["N", 0.0, 0.5, 0.1808], ["N", 0.1667, 0.8333, 0.1808], ["N", 0.0, 0.0, 0.1808], ["N", 0.1667, 0.3333, 0.1808], ["N", 0.3333, 0.6667, 0.1808], ["N", 0.3333, 0.1667, 0.1808], ["N", 0.5, 0.5, 0.1808], ["N", 0.6667, 0.8333, 0.1808], ["N", 0.5, 0.0, 0.1808], ["N", 0.6667, 0.3333, 0.1808], ["N", 0.8333, 0.6667, 0.1808], ["N", 0.8333, 0.1667, 0.1808], ["Ga", 0.0, 0.5, 0.2228], ["Ga", 0.1667, 0.8333, 0.2228], ["Ga", 0.0, 0.0, 0.2228], ["Ga", 0.1667, 0.3333, 0.2228], ["Ga", 0.3333, 0.6667, 0.2228], ["Ga", 0.3333, 0.1667, 0.2228], ["Ga", 0.5, 0.5, 0.2228], ["Ga", 0.6667, 0.8333, 0.2228], ["Ga", 0.5, 0.0, 0.2228], ["Ga", 0.6667, 0.3333, 0.2228], ["Ga", 0.8333, 0.6667, 0.2228], ["Ga", 0.8333, 0.1667, 0.2228], ["N", 0.1667, 0.6667, 0.2365], ["N", 0.3333, 1.0, 0.2365], ["N", 0.1667, 0.1667, 0.2365], ["N", 0.3333, 0.5, 0.2365], ["N", 0.5, 0.8333, 0.2365], ["N", 0.5, 0.3333, 0.2365], ["N", 0.6667, 0.6667, 0.2365], ["N", 0.8333, 1.0, 0.2365], ["N", 0.6667, 0.1667, 0.2365], ["N", 0.8333, 0.5, 0.2365], ["N", 0.0, 0.8333, 0.2365], ["N", 1.0, 0.3333, 0.2365], ["H", 0.3333, 1.0, 0.2584], ["H", 0.1667, 0.1667, 0.2584], ["H", 0.3333, 0.5, 0.2584], ["H", 0.5, 0.8333, 0.2584], ["H", 0.6667, 0.6667, 0.2584], ["H", 0.6667, 0.1667, 0.2584], ["H", 0.8333, 0.5, 0.2584], ["H", 0.0, 0.8333, 0.2584], ["H", 1.0, 0.3333, 0.2584], ["O", 0.6907, 0.8642, 0.8531], ["O", 0.1506, 0.1672, 0.9053], ["O", 0.9919, 0.8285, 0.6926], ["O", 0.2167, 0.664, 0.9097], ["O", 0.5241, 0.6352, 0.7777], ["O", 0.0553, 0.9942, 0.639], ["O", 0.7082, 0.0147, 0.9084], ["Al", 0.0088, 0.83, 0.6563], ["Al", 0.3949, 0.8649, 0.7847], ["O", 0.5258, 0.8871, 0.6927], ["Al", 0.6459, 0.5211, 0.9496], ["O", 0.5941, 0.2688, 0.8775], ["Al", 0.2495, 0.819, 0.8869], ["O", 0.4506, 0.8821, 0.7451], ["O", 0.5308, 0.2295, 0.7412], ["O", 0.8452, 0.2327, 0.6401], ["Al", 0.3879, 0.1975, 0.7185], ["O", 0.3406, 0.1559, 0.7889], ["O", 0.649, 0.5665, 0.827], ["Al", 0.5113, 0.8328, 0.8471], ["Al", 0.2588, 0.0144, 0.8122], ["Al", 0.6474, 0.8309, 0.783], ["Al", 0.6804, 0.6771, 0.6589], ["Al", 0.977, 0.1387, 0.7081], ["O", 0.6326, 0.7959, 0.6422], ["Ca", 0.9818, 0.7698, 0.8012], ["O", 0.4539, 0.3924, 0.8627], ["Al", 0.5003, 0.3359, 0.6559], ["O", 0.8588, 0.7986, 0.9075], ["O", 0.2693, 0.4006, 0.7858], ["O", 0.6208, 0.2958, 0.6384], ["O", 0.3118, 0.2752, 0.7376], ["O", 0.96, 0.2825, 0.6927], ["O", 0.1337, 0.7863, 0.6426], ["Al", 0.9179, 0.3481, 0.9388], ["Al", 0.3342, 0.4834, 0.9486], ["Al", 0.4883, 0.5137, 0.8893], ["Al", 0.3401, 0.2994, 0.7735], ["Al", 0.3498, 0.9833, 0.944], ["O", 0.9935, 0.2158, 0.7426], ["O", 0.0458, 0.3357, 0.9215], ["O", 0.2965, 0.107, 0.9581], ["Al", 0.5338, 0.234, 0.7871], ["O", 0.5163, 0.0562, 0.7892], ["O", 0.7088, 0.8817, 0.9585], ["Al", 0.1029, 0.8996, 0.7222], ["Al", 0.9017, 0.71, 0.8808], ["O", 0.9367, 0.1376, 0.869], ["Al", 0.8216, 0.4645, 0.7646], ["O", 0.3656, 0.5192, 0.9129], ["O", 0.5709, 0.2679, 0.8255], ["O", 0.1134, 0.2785, 0.6389], ["O", 0.256, 0.7329, 0.6934], ["Al", 0.6716, 0.2337, 0.7237], ["Al", 0.8445, 0.8474, 0.9416], ["Al", 0.5171, 0.8534, 0.6569], ["O", 0.3378, 0.7613, 0.8633], ["O", 0.3461, 0.9652, 0.9082], ["O", 0.0022, 0.9984, 0.9577], ["O", 0.2147, 0.8163, 0.9606], ["Al", 0.5136, 0.13, 0.853], ["O", 0.6489, 0.3807, 0.964], ["O", 0.299, 0.6113, 0.9632], ["O", 0.3749, 0.5663, 0.7282], ["Al", 0.6123, 0.4106, 0.8487], ["O", 0.8348, 0.39, 0.731], ["Al", 0.1325, 0.6498, 0.7607], ["O", 0.901, 0.7903, 0.8482], ["O", 0.7601, 0.0197, 0.789], ["O", 0.0183, 0.508, 0.9612], ["Al", 0.9722, 0.351, 0.728], ["O", 0.0372, 0.5103, 0.6399], ["Al", 0.1887, 0.6584, 0.6584], ["O", 0.4977, 0.5244, 0.9641], ["O", 0.7969, 0.684, 0.961], ["Al", 0.3331, 0.8739, 0.7186], ["Al", 0.0272, 0.3583, 0.6587], ["Al", 0.635, 0.9391, 0.7232], ["O", 0.8144, 0.1843, 0.9602], ["O", 0.2359, 0.8602, 0.7958], ["O", 0.2178, 0.3107, 0.9622], ["O", 0.8164, 0.9836, 0.7027], ["O", 0.5213, 0.3972, 0.7811], ["O", 0.9815, 0.5759, 0.7805], ["Al", 0.2495, 0.5754, 0.708], ["Al", 0.7536, 0.0305, 0.8724], ["O", 0.5145, 0.0042, 0.9591], ["Al", 0.1758, 0.6478, 0.9458], ["O", 0.1133, 0.5194, 0.7339], ["O", 0.5643, 0.0135, 0.6386], ["O", 0.7014, 0.1071, 0.7395], ["O", 0.118, 0.1399, 0.691], ["Al", 0.1629, 0.1464, 0.9418], ["O", 0.0829, 0.79, 0.8817], ["O", 0.0927, 0.0011, 0.8138], ["O", 0.7756, 0.5311, 0.8716], ["O", 0.6997, 0.6878, 0.6959], ["O", 0.5052, 0.8218, 0.8081], ["O", 0.9748, 0.9146, 0.7423], ["O", 0.7283, 0.2984, 0.7812], ["O", 0.7544, 0.5781, 0.7615], ["O", 0.4652, 0.6358, 0.8664], ["Al", 0.0739, 0.2702, 0.89], ["O", 0.5944, 0.0235, 0.8556], ["O", 0.8193, 0.3951, 0.9198], ["O", 0.477, 0.3284, 0.6919], ["O", 0.2833, 0.669, 0.7768], ["O", 0.6063, 0.4914, 0.9133], ["O", 0.2896, 0.0124, 0.7114], ["O", 0.1619, 0.7926, 0.7387], ["Al", 0.6795, 0.0217, 0.9434], ["Ca", 0.9779, 0.0645, 0.7796], ["Al", 0.1607, 0.1621, 0.6558], ["Al", 0.7406, 0.7544, 0.8361], ["Al", 0.6773, 0.183, 0.6544], ["Al", 0.7013, 0.4033, 0.8994], ["O", 0.6846, 0.8345, 0.7442], ["O", 0.5529, 0.5096, 0.6424], ["Al", 0.8176, 0.8374, 0.7189], ["Al", 0.6906, 0.1207, 0.7779], ["O", 0.332, 0.2161, 0.6405], ["Ca", 0.3362, 0.4547, 0.8332], ["Ca", 0.0918, 0.0054, 0.8655], ["O", 0.8398, 0.7125, 0.6408], ["O", 0.3299, 0.0343, 0.8471], ["O", 0.7667, 0.7831, 0.7983], ["O", 0.3538, 0.7305, 0.6394], ["Al", 0.6409, 0.5775, 0.7887], ["Al", 0.2959, 0.5947, 0.8846], ["O", 0.1891, 0.5009, 0.6745], ["Al", 0.3493, 0.5619, 0.7661], ["O", 0.6402, 0.1896, 0.6887], ["O", 0.1856, 0.4252, 0.8688], ["Ca", 0.5477, 0.5081, 0.7268]]}, "structure_after_r2scan": {"lattice_angstrom": [[9.567, 5.524, 0.0], [-9.567, 5.524, 0.0], [0.0, 0.0, 46.627]], "sites_fractional": [["Ga", 0.0026, 0.5021, 0.6014], ["Ga", 0.1667, 0.829, 0.6027], ["Ga", 0.0047, 0.9995, 0.6009], ["Ga", 0.163, 0.3305, 0.6013], ["Ga", 0.3371, 0.6734, 0.6015], ["Ga", 0.3326, 0.1705, 0.6014], ["Ga", 0.5055, 0.5035, 0.6028], ["Ga", 0.6662, 0.8329, 0.6024], ["Ga", 0.507, 0.0034, 0.6007], ["Ga", 0.6639, 0.3328, 0.6002], ["Ga", 0.834, 0.6704, 0.6014], ["Ga", 0.8376, 0.1758, 0.6025], ["N", 0.1695, 0.6679, 0.5871], ["N", 0.3347, 0.0011, 0.5902], ["N", 0.1671, 0.1674, 0.5868], ["N", 0.3353, 0.5016, 0.5905], ["N", 0.5042, 0.8359, 0.587], ["N", 0.4987, 0.3362, 0.5873], ["N", 0.6676, 0.6689, 0.5877], ["N", 0.8354, 0.0028, 0.5904], ["N", 0.67, 0.1702, 0.5867], ["N", 0.8333, 0.5021, 0.5892], ["N", 0.0026, 0.8323, 0.5873], ["N", 0.0021, 0.3368, 0.5868], ["Ga", 0.167, 0.6669, 0.5459], ["Ga", 0.3332, 0.9999, 0.5469], ["Ga", 0.1668, 0.1669, 0.5456], ["Ga", 0.3337, 0.5002, 0.547], ["Ga", 0.5007, 0.8336, 0.5458], ["Ga", 0.4996, 0.3339, 0.5459], ["Ga", 0.6667, 0.6669, 0.5461], ["Ga", 0.8334, 0.0006, 0.5471], ["Ga", 0.6675, 0.1671, 0.5456], ["Ga", 0.8337, 0.5005, 0.5465], ["Ga", 0.0006, 0.833, 0.546], ["Ga", 0.0001, 0.3337, 0.5458], ["N", 0.0, 0.5, 0.5323], ["N", 0.1667, 0.8333, 0.5323], ["N", 0.0, 0.0, 0.5323], ["N", 0.1667, 0.3333, 0.5323], ["N", 0.3333, 0.6667, 0.5323], ["N", 0.3333, 0.1667, 0.5323], ["N", 0.5, 0.5, 0.5323], ["N", 0.6667, 0.8333, 0.5323], ["N", 0.5, 0.0, 0.5323], ["N", 0.6667, 0.3333, 0.5323], ["N", 0.8333, 0.6667, 0.5323], ["N", 0.8333, 0.1667, 0.5323], ["Ga", 0.0, 0.5, 0.4903], ["Ga", 0.1667, 0.8333, 0.4903], ["Ga", 0.0, 0.0, 0.4903], ["Ga", 0.1667, 0.3333, 0.4903], ["Ga", 0.3333, 0.6667, 0.4903], ["Ga", 0.3333, 0.1667, 0.4903], ["Ga", 0.5, 0.5, 0.4903], ["Ga", 0.6667, 0.8333, 0.4903], ["Ga", 0.5, 0.0, 0.4903], ["Ga", 0.6667, 0.3333, 0.4903], ["Ga", 0.8333, 0.6667, 0.4903], ["Ga", 0.8333, 0.1667, 0.4903], ["N", 0.1667, 0.6667, 0.4766], ["N", 0.3333, 1.0, 0.4766], ["N", 0.1667, 0.1667, 0.4766], ["N", 0.3333, 0.5, 0.4766], ["N", 0.5, 0.8333, 0.4766], ["N", 0.5, 0.3333, 0.4766], ["N", 0.6667, 0.6667, 0.4766], ["N", 0.8333, 1.0, 0.4766], ["N", 0.6667, 0.1667, 0.4766], ["N", 0.8333, 0.5, 0.4766], ["N", 0.0, 0.8333, 0.4766], ["N", 1.0, 0.3333, 0.4766], ["Ga", 0.1667, 0.6667, 0.4346], ["Ga", 0.3333, 1.0, 0.4346], ["Ga", 0.1667, 0.1667, 0.4346], ["Ga", 0.3333, 0.5, 0.4346], ["Ga", 0.5, 0.8333, 0.4346], ["Ga", 0.5, 0.3333, 0.4346], ["Ga", 0.6667, 0.6667, 0.4346], ["Ga", 0.8333, 1.0, 0.4346], ["Ga", 0.6667, 0.1667, 0.4346], ["Ga", 0.8333, 0.5, 0.4346], ["Ga", 0.0, 0.8333, 0.4346], ["Ga", 1.0, 0.3333, 0.4346], ["N", 0.0, 0.5, 0.4209], ["N", 0.1667, 0.8333, 0.4209], ["N", 0.0, 0.0, 0.4209], ["N", 0.1667, 0.3333, 0.4209], ["N", 0.3333, 0.6667, 0.4209], ["N", 0.3333, 0.1667, 0.4209], ["N", 0.5, 0.5, 0.4209], ["N", 0.6667, 0.8333, 0.4209], ["N", 0.5, 0.0, 0.4209], ["N", 0.6667, 0.3333, 0.4209], ["N", 0.8333, 0.6667, 0.4209], ["N", 0.8333, 0.1667, 0.4209], ["Ga", 0.0, 0.5, 0.3789], ["Ga", 0.1667, 0.8333, 0.3789], ["Ga", 0.0, 0.0, 0.3789], ["Ga", 0.1667, 0.3333, 0.3789], ["Ga", 0.3333, 0.6667, 0.3789], ["Ga", 0.3333, 0.1667, 0.3789], ["Ga", 0.5, 0.5, 0.3789], ["Ga", 0.6667, 0.8333, 0.3789], ["Ga", 0.5, 0.0, 0.3789], ["Ga", 0.6667, 0.3333, 0.3789], ["Ga", 0.8333, 0.6667, 0.3789], ["Ga", 0.8333, 0.1667, 0.3789], ["N", 0.1667, 0.6667, 0.3652], ["N", 0.3333, 1.0, 0.3652], ["N", 0.1667, 0.1667, 0.3652], ["N", 0.3333, 0.5, 0.3652], ["N", 0.5, 0.8333, 0.3652], ["N", 0.5, 0.3333, 0.3652], ["N", 0.6667, 0.6667, 0.3652], ["N", 0.8333, 1.0, 0.3652], ["N", 0.6667, 0.1667, 0.3652], ["N", 0.8333, 0.5, 0.3652], ["N", 0.0, 0.8333, 0.3652], ["N", 1.0, 0.3333, 0.3652], ["H", 0.3333, 1.0, 0.3433], ["H", 0.1667, 0.1667, 0.3433], ["H", 0.3333, 0.5, 0.3433], ["H", 0.5, 0.8333, 0.3433], ["H", 0.6667, 0.6667, 0.3433], ["H", 0.6667, 0.1667, 0.3433], ["H", 0.8333, 0.5, 0.3433], ["H", 0.0, 0.8333, 0.3433], ["H", 1.0, 0.3333, 0.3433], ["Ga", 0.9994, 0.5, 0.0008], ["Ga", 0.1694, 0.8299, 0.9998], ["Ga", 0.9977, 0.9981, 0.9988], ["Ga", 0.1681, 0.3269, 0.0008], ["Ga", 0.3301, 0.6607, 0.0018], ["Ga", 0.3292, 0.161, 0.9982], ["Ga", 0.4971, 0.4982, 0.0033], ["Ga", 0.6684, 0.834, 0.9984], ["Ga", 0.5023, 0.0008, 0.9998], ["Ga", 0.6621, 0.3366, 0.9998], ["Ga", 0.8298, 0.6657, 0.9999], ["Ga", 0.8316, 0.1695, 0.9994], ["N", 0.1658, 0.6649, 0.0148], ["N", 0.3344, 0.9982, 0.0132], ["N", 0.1636, 0.1589, 0.0138], ["N", 0.329, 0.4952, 0.0155], ["N", 0.5001, 0.8313, 0.0125], ["N", 0.4897, 0.3266, 0.0146], ["N", 0.6657, 0.6689, 0.0147], ["N", 0.8337, 0.0022, 0.0132], ["N", 0.6653, 0.1696, 0.0137], ["N", 0.834, 0.5018, 0.014], ["N", 0.0012, 0.8321, 0.0121], ["N", 0.0017, 0.3319, 0.0129], ["Ga", 0.1663, 0.6666, 0.0561], ["Ga", 0.3338, 0.0004, 0.0552], ["Ga", 0.1667, 0.1653, 0.0555], ["Ga", 0.3325, 0.4992, 0.0566], ["Ga", 0.5007, 0.8333, 0.0551], ["Ga", 0.4981, 0.3315, 0.0558], ["Ga", 0.667, 0.6678, 0.056], ["Ga", 0.8337, 0.0005, 0.0551], ["Ga", 0.6665, 0.1674, 0.0554], ["Ga", 0.8333, 0.5005, 0.0556], ["Ga", 0.0003, 0.8333, 0.0549], ["Ga", 0.0003, 0.333, 0.0553], ["N", 0.0, 0.5, 0.0694], ["N", 0.1667, 0.8333, 0.0694], ["N", 0.0, 0.0, 0.0694], ["N", 0.1667, 0.3333, 0.0694], ["N", 0.3333, 0.6667, 0.0694], ["N", 0.3333, 0.1667, 0.0694], ["N", 0.5, 0.5, 0.0694], ["N", 0.6667, 0.8333, 0.0694], ["N", 0.5, 0.0, 0.0694], ["N", 0.6667, 0.3333, 0.0694], ["N", 0.8333, 0.6667, 0.0694], ["N", 0.8333, 0.1667, 0.0694], ["Ga", 0.0, 0.5, 0.1114], ["Ga", 0.1667, 0.8333, 0.1114], ["Ga", 0.0, 0.0, 0.1114], ["Ga", 0.1667, 0.3333, 0.1114], ["Ga", 0.3333, 0.6667, 0.1114], ["Ga", 0.3333, 0.1667, 0.1114], ["Ga", 0.5, 0.5, 0.1114], ["Ga", 0.6667, 0.8333, 0.1114], ["Ga", 0.5, 0.0, 0.1114], ["Ga", 0.6667, 0.3333, 0.1114], ["Ga", 0.8333, 0.6667, 0.1114], ["Ga", 0.8333, 0.1667, 0.1114], ["N", 0.1667, 0.6667, 0.1251], ["N", 0.3333, 1.0, 0.1251], ["N", 0.1667, 0.1667, 0.1251], ["N", 0.3333, 0.5, 0.1251], ["N", 0.5, 0.8333, 0.1251], ["N", 0.5, 0.3333, 0.1251], ["N", 0.6667, 0.6667, 0.1251], ["N", 0.8333, 1.0, 0.1251], ["N", 0.6667, 0.1667, 0.1251], ["N", 0.8333, 0.5, 0.1251], ["N", 0.0, 0.8333, 0.1251], ["N", 1.0, 0.3333, 0.1251], ["Ga", 0.1667, 0.6667, 0.1671], ["Ga", 0.3333, 1.0, 0.1671], ["Ga", 0.1667, 0.1667, 0.1671], ["Ga", 0.3333, 0.5, 0.1671], ["Ga", 0.5, 0.8333, 0.1671], ["Ga", 0.5, 0.3333, 0.1671], ["Ga", 0.6667, 0.6667, 0.1671], ["Ga", 0.8333, 1.0, 0.1671], ["Ga", 0.6667, 0.1667, 0.1671], ["Ga", 0.8333, 0.5, 0.1671], ["Ga", 0.0, 0.8333, 0.1671], ["Ga", 1.0, 0.3333, 0.1671], ["N", 0.0, 0.5, 0.1808], ["N", 0.1667, 0.8333, 0.1808], ["N", 0.0, 0.0, 0.1808], ["N", 0.1667, 0.3333, 0.1808], ["N", 0.3333, 0.6667, 0.1808], ["N", 0.3333, 0.1667, 0.1808], ["N", 0.5, 0.5, 0.1808], ["N", 0.6667, 0.8333, 0.1808], ["N", 0.5, 0.0, 0.1808], ["N", 0.6667, 0.3333, 0.1808], ["N", 0.8333, 0.6667, 0.1808], ["N", 0.8333, 0.1667, 0.1808], ["Ga", 0.0, 0.5, 0.2228], ["Ga", 0.1667, 0.8333, 0.2228], ["Ga", 0.0, 0.0, 0.2228], ["Ga", 0.1667, 0.3333, 0.2228], ["Ga", 0.3333, 0.6667, 0.2228], ["Ga", 0.3333, 0.1667, 0.2228], ["Ga", 0.5, 0.5, 0.2228], ["Ga", 0.6667, 0.8333, 0.2228], ["Ga", 0.5, 0.0, 0.2228], ["Ga", 0.6667, 0.3333, 0.2228], ["Ga", 0.8333, 0.6667, 0.2228], ["Ga", 0.8333, 0.1667, 0.2228], ["N", 0.1667, 0.6667, 0.2365], ["N", 0.3333, 1.0, 0.2365], ["N", 0.1667, 0.1667, 0.2365], ["N", 0.3333, 0.5, 0.2365], ["N", 0.5, 0.8333, 0.2365], ["N", 0.5, 0.3333, 0.2365], ["N", 0.6667, 0.6667, 0.2365], ["N", 0.8333, 1.0, 0.2365], ["N", 0.6667, 0.1667, 0.2365], ["N", 0.8333, 0.5, 0.2365], ["N", 0.0, 0.8333, 0.2365], ["N", 1.0, 0.3333, 0.2365], ["H", 0.3333, 1.0, 0.2584], ["H", 0.1667, 0.1667, 0.2584], ["H", 0.3333, 0.5, 0.2584], ["H", 0.5, 0.8333, 0.2584], ["H", 0.6667, 0.6667, 0.2584], ["H", 0.6667, 0.1667, 0.2584], ["H", 0.8333, 0.5, 0.2584], ["H", 0.0, 0.8333, 0.2584], ["H", 1.0, 0.3333, 0.2584], ["O", 0.6817, 0.8664, 0.8529], ["O", 0.1443, 0.1686, 0.9055], ["O", 0.9912, 0.8175, 0.6916], ["O", 0.2084, 0.663, 0.9098], ["O", 0.5103, 0.635, 0.7801], ["O", 0.0525, 0.9927, 0.639], ["O", 0.7007, 0.0125, 0.9086], ["Al", 0.0066, 0.8273, 0.656], ["Al", 0.3795, 0.8634, 0.7855], ["O", 0.5176, 0.8803, 0.6926], ["Al", 0.642, 0.5249, 0.9492], ["O", 0.5817, 0.2676, 0.8783], ["Al", 0.2387, 0.8173, 0.8871], ["O", 0.4346, 0.8795, 0.7451], ["O", 0.5188, 0.232, 0.741], ["O", 0.841, 0.2309, 0.6403], ["Al", 0.3727, 0.1948, 0.7191], ["O", 0.3267, 0.1546, 0.7892], ["O", 0.6442, 0.5682, 0.827], ["Al", 0.5007, 0.8335, 0.8476], ["Al", 0.2461, 0.0147, 0.8129], ["Al", 0.6331, 0.8302, 0.7842], ["Al", 0.6774, 0.6755, 0.6594], ["Al", 0.9646, 0.1333, 0.7083], ["O", 0.6287, 0.7929, 0.6421], ["Ca", 0.9752, 0.7641, 0.8039], ["O", 0.4468, 0.3967, 0.8625], ["Al", 0.4952, 0.3321, 0.6565], ["O", 0.8482, 0.7963, 0.908], ["O", 0.2557, 0.3998, 0.7863], ["O", 0.6163, 0.293, 0.6386], ["O", 0.2992, 0.2747, 0.7381], ["O", 0.9505, 0.2798, 0.6927], ["O", 0.1311, 0.7841, 0.6418], ["Al", 0.9106, 0.3485, 0.9385], ["Al", 0.3296, 0.4834, 0.9483], ["Al", 0.4818, 0.5169, 0.8891], ["Al", 0.3262, 0.2985, 0.7741], ["Al", 0.3432, 0.9817, 0.944], ["O", 0.9788, 0.2099, 0.7428], ["O", 0.0398, 0.3367, 0.9217], ["O", 0.291, 0.1058, 0.9584], ["Al", 0.5205, 0.2334, 0.7878], ["O", 0.5015, 0.0548, 0.7893], ["O", 0.7044, 0.8841, 0.959], ["Al", 0.085, 0.8922, 0.7223], ["Al", 0.8914, 0.7098, 0.8811], ["O", 0.9275, 0.1374, 0.8698], ["Al", 0.8059, 0.4618, 0.7642], ["O", 0.3599, 0.5213, 0.9128], ["O", 0.56, 0.2662, 0.8261], ["O", 0.1105, 0.2777, 0.6392], ["O", 0.2445, 0.7309, 0.6941], ["Al", 0.6579, 0.2316, 0.7238], ["Al", 0.8387, 0.8498, 0.9417], ["Al", 0.5133, 0.8503, 0.6571], ["O", 0.3262, 0.76, 0.8634], ["O", 0.3365, 0.9621, 0.9085], ["O", 0.9984, 0.9996, 0.9578], ["O", 0.2099, 0.8152, 0.9609], ["Al", 0.5014, 0.1298, 0.8536], ["O", 0.6449, 0.3861, 0.9646], ["O", 0.2919, 0.6092, 0.9634], ["O", 0.3655, 0.5668, 0.7295], ["Al", 0.6032, 0.4109, 0.8486], ["O", 0.8224, 0.3862, 0.7311], ["Al", 0.1158, 0.6424, 0.7609], ["O", 0.8899, 0.7911, 0.849], ["O", 0.7451, 0.0183, 0.7896], ["O", 0.0115, 0.5081, 0.9612], ["Al", 0.9595, 0.3459, 0.7283], ["O", 0.0352, 0.5083, 0.6399], ["Al", 0.1845, 0.6569, 0.659], ["O", 0.4935, 0.5272, 0.9642], ["O", 0.7929, 0.6873, 0.9614], ["Al", 0.3123, 0.8694, 0.7199], ["Al", 0.0246, 0.3572, 0.6595], ["Al", 0.6113, 0.9334, 0.7246], ["O", 0.8083, 0.1852, 0.9602], ["O", 0.2231, 0.8591, 0.7976], ["O", 0.2147, 0.3107, 0.9622], ["O", 0.8032, 0.981, 0.7028], ["O", 0.5069, 0.3959, 0.7825], ["O", 0.9651, 0.5718, 0.7805], ["Al", 0.2406, 0.5743, 0.7089], ["Al", 0.7437, 0.0307, 0.8724], ["O", 0.5087, 0.0042, 0.9592], ["Al", 0.1696, 0.6466, 0.9458], ["O", 0.1006, 0.5149, 0.734], ["O", 0.5612, 0.0111, 0.6388], ["O", 0.6841, 0.1035, 0.7399], ["O", 0.1066, 0.1362, 0.6911], ["Al", 0.1588, 0.1468, 0.9416], ["O", 0.0722, 0.7884, 0.8822], ["O", 0.079, 0.9981, 0.8146], ["O", 0.7677, 0.5306, 0.8717], ["O", 0.6901, 0.6854, 0.6963], ["O", 0.491, 0.8222, 0.8088], ["O", 0.9562, 0.9097, 0.7411], ["O", 0.7135, 0.2967, 0.7814], ["O", 0.7359, 0.573, 0.7605], ["O", 0.4594, 0.64, 0.8666], ["Al", 0.0671, 0.2714, 0.8901], ["O", 0.5826, 0.0233, 0.8566], ["O", 0.8097, 0.3948, 0.9203], ["O", 0.46, 0.3238, 0.6918], ["O", 0.2682, 0.6673, 0.7772], ["O", 0.599, 0.4928, 0.9133], ["O", 0.2741, 0.0096, 0.7126], ["O", 0.145, 0.7879, 0.7399], ["Al", 0.6734, 0.0223, 0.9434], ["Ca", 0.959, 0.0543, 0.7797], ["Al", 0.1561, 0.16, 0.6564], ["Al", 0.7314, 0.756, 0.836], ["Al", 0.6734, 0.1804, 0.6552], ["Al", 0.693, 0.4031, 0.8992], ["O", 0.6652, 0.8311, 0.745], ["O", 0.5508, 0.5071, 0.6426], ["Al", 0.7947, 0.8346, 0.7202], ["Al", 0.6759, 0.119, 0.7782], ["O", 0.3273, 0.2134, 0.6404], ["Ca", 0.3321, 0.4626, 0.8325], ["Ca", 0.0804, 0.0067, 0.8655], ["O", 0.836, 0.7115, 0.6406], ["O", 0.3176, 0.0367, 0.8478], ["O", 0.7574, 0.7845, 0.7983], ["O", 0.3495, 0.7279, 0.6397], ["Al", 0.6294, 0.5769, 0.7887], ["Al", 0.2881, 0.5956, 0.8844], ["O", 0.1851, 0.5, 0.6752], ["Al", 0.3372, 0.5617, 0.7671], ["O", 0.6291, 0.1899, 0.6887], ["O", 0.1788, 0.4255, 0.869], ["Ca", 0.5336, 0.5018, 0.7268]]}, "definitions": "The barrier for holes is the channel's valence edge less the insulator's, and that for electrons is the insulator's conduction edge less the channel's. By our own rule, the glass's valence edge passes over one filled level for every 20 anions, which in oxides usually puts it 0.2 to 0.7 eV under the highest, and with nitrogen can put it further. Its conduction edge passes over up to as many empty levels that are spread over fewer than ten atoms.", "run_times": ["r²SCAN and HSE06 on the channel's crystal (4 atoms): 11 s on 16 vCPUs (Intel Xeon).", "melt, quench and vibrations of the glass with PET-MAD, 6 runs (125 atoms): 3,064 to 3,245 s each on 4 vCPUs (AMD EPYC).", "r²SCAN relaxation of the glass in the DFT code, 6 runs (125 atoms): 121 to 544 s each on 16 vCPUs (AMD EPYC).", "levels of the glass in the DFT code, once with HSE06 and twice with dielectric-dependent PBE0, 6 runs (125 atoms): 179 to 250 s each on 16 vCPUs (AMD EPYC).", "melt and quench of the insulator on the channel with PET-MAD, 10 runs (302 atoms): 828 to 2,886 s each on 16 vCPUs (AMD EPYC, Intel Xeon).", "r²SCAN relaxation of the stack in the DFT code, 10 runs (392 atoms): 295 to 437 s each on 16 vCPUs (AMD EPYC, Intel Xeon)."]}